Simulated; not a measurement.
{"formula": "Sr2VN3", "space_group": "C2/c", "property": "surface energy and band edges", "of": {"face": "(0 2 1)", "termination": "Sr, with N at 0.31 Å, Sr (out of SrN) at 1.04 Å, N (out of SrN) at 1.48 Å, V at 2.05 Å, N at 2.38 Å and SrN at 2.74 Å beneath it as cut"}, "method": {"name": "r²SCAN on a slab, with HSE06 for the band edges that are marked so", "program": "dft", "known_error": "In our tests on ten faces, ionisation energies were on average 0.4 eV off in HSE06 and 0.8 in r²SCAN, and up to 1.1 and 1.7 too low (MgO), and seven faces' affinities 0.3 and 0.4 eV off on average, and up to 0.9 and 1.2; the surface energy is untested."}, "notes": ["The band edges are the crystal's own, and leave out the face's states in the gap.", "The cut isn't flat, but goes round some atoms.", "The slab is bare and stoichiometric. A learned potential (PET-OMat) chose its cut and starting positions, from which r²SCAN relaxed it, with its middle held. A reconstruction may have been missed.", "The remaining notes are on the crystal's structure and ground state.", "The gap in r²SCAN is typically 20 to 30% too narrow, by our tests."], "caution": "Some of these results are doubtful; see the notes after them.", "values": {"surface_energy_J_per_m2": 1.21, "ionisation_energy_eV": 2.66, "electron_affinity_eV": 0.78, "ionisation_energy_hse06_eV": 2.97, "electron_affinity_hse06_eV": 0.43, "gap_at_face_eV": 1.59, "empty_surface_states_below_conduction_bottom_eV": 0.29, "tensile_surface_stress_averaged_over_directions_N_per_m": 0.8, "outer_atoms_move_out_from_slab_middle_A": {"Sr": -0.09}}, "structure": {"cell": {"a": 5.703, "b": 10.987, "c": 12.296, "beta": 90.75}, "sites": [["Sr", "8f", 0.2456, 0.1109, 0.4228], ["Sr", "8f", 0.2464, 0.1973, 0.8539], ["V", "8f", 0.2449, 0.4978, 0.3359], ["N", "4e", 0, 0.0237, 0.25], ["N", "4e", 0, 0.5516, 0.25], ["N", "8f", 0.2239, 0.3399, 0.3666], ["N", "8f", 0.2394, 0.0894, 0.0467]], "relaxed_in": "r²SCAN", "starting_structure": "a calculated one from the Materials Project", "slab": {"atoms": 96, "thickness_A": 20.1, "surface_cell": {"a": 5.7, "b": 13.73, "gamma": 101.3}}}, "ground_state": {"method": "r²SCAN", "program": "dft", "energy_above_hull_meV_per_atom": 0, "magnetic_order": "none"}, "notes_on_the_results": {"notes": ["The lowest of the face's empty states lies only 1.07 eV under the vacuum level, and so may reach well outside the face.", "The cut breaks 18.2 Sr–N (2.61 to 2.68 Å) bonds per nm², besides 5.2 Sr–N (3.34 Å) contacts, for the two new faces together."]}, "run_times": {"this_property": ["The learned potential PET-OMat, first guess at the structure, which DFT may not use (24 atoms): 17 s on 4 vCPUs (Intel Xeon).", "The learned potential PET-OMat, screening and relaxations of candidate slabs, 3 runs (at most 128 atoms): from 48 s (1 face) to 10 min (16 faces) on 16 vCPUs, summing to 13 min.", "r²SCAN relaxation in a fixed cell (48 atoms, 6 k-points, cell with vacuum, 6 steps): 63 s on 4 vCPUs (Intel Xeon 6975P-C).", "r²SCAN relaxation in a fixed cell, 5 runs (cell with vacuum): from 11 s (24 atoms, 9 k-points, 6 steps) to 2.9 min (96 atoms, 6 k-points, 8 steps) on 16 vCPUs (Intel Xeon), summing to 6.3 min.", "r²SCAN single point, 6 runs: from 10 s (24 atoms, 6 k-points, cell with vacuum) to 50 s (48 atoms, 8 k-points, cell with vacuum) on 4 vCPUs, summing to 2.7 min.", "r²SCAN single point, 6 runs (cell with vacuum): from 8 s (72 atoms, 3 k-points) to 2.0 min (96 atoms, 8 k-points) on 16 vCPUs, summing to 4.0 min.", "r²SCAN single point with band energies, 3 runs (cell with vacuum): from 46 s (72 atoms, 8 k-points, bands at 22 k-points) to 79 s (96 atoms, 8 k-points, bands at 22 k-points) on 16 vCPUs, summing to 3.0 min.", "r²SCAN single point with band energies, 2 runs (24 atoms, bands at 1 k-point): 10 s (24 k-points) and 12 s (30 k-points) on 4 vCPUs (AMD EPYC).", "HSE06 single point with band energies (24 atoms, 30 k-points, bands at 5 k-points): 19 s on 16 vCPUs (AMD EPYC).", "HSE06 single point, 3 runs (cell with vacuum): from 45 s (24 atoms, 6 k-points) to 2.5 min (72 atoms, 3 k-points) on 16 vCPUs (Intel Xeon), summing to 4.4 min.", "Together these used 8.7 vCPU-hours.", "These runs were for 3 cuts of its faces together."]}}